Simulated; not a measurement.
{"formula": "CaAgAsO4", "space_group": "Cmcm", "property": "orbital make-up of the electronic states", "method": {"name": "r²SCAN, with Löwdin's projections of the states", "program": "our DFT code", "known_error": "In our tests on 61 crystals, our DFT code and VASP agreed within 0.05 eV on a centre and 1 point on a share nine times in ten, but another choice of orbitals often changes a share by 10 to 60% of itself, and typically moves a centre by 0.1 eV, or by 0.3 for an early metal's d and 0.7 for a metal's p."}, "notes": ["Our DFT code projects the states on free atoms' orbitals, made orthogonal by Löwdin's method, and our own script averages over energy, so counts and shares are approximate.", "A shell's centre is the mean energy of the middle 80% of its filled states, over all its element's atoms, and its marks are the means around their 10% and 90% points. Its count includes its share of the bonds, so a formally empty shell has one too.", "What a shell has below the lowest energy that is counted, as in the 2s bands of N, O and F, is left out, so its count can be short.", "Energies are from the valence-band top, and states are counted down to −12 eV, or −17 for As 4s. A shell may have gaps between its marks, so its centre is a mean and needn't be a level. Weight in a distant band can pull a mark far out, and the centre too.", "The shares of the highest filled and the lowest empty state are means over any states that are degenerate with them. Those within 0.3 eV can differ, since a flatter band nearby can outweigh that state.", "The empty d shell of Ca is projected on for the shares, and not for the counts.", "The d shell of Ca is wide enough to take in part of the neighbours' states, so its weight in the filled states can be too high.", "The remaining notes are on the crystal's structure and ground state.", "r²SCAN puts Cu's and Ag's filled d levels too high, so such a compound's gap is typically 0.8 to 1.5 eV too narrow, and can close."], "caution": "Some of these results are doubtful; see the notes after them.", "structure": {"cell": {"a": 5.834, "b": 9.414, "c": 7.067}, "sites": [["Ag", "4c", 0, 0.3139, 0.25], ["Ca", "4a", 0, 0, 0], ["As", "4c", 0, 0.6531, 0.25], ["O", "8f", 0, 0.2415, 0.5581], ["O", "8g", 0.2337, 0.5437, 0.25]], "relaxed_in": "r²SCAN", "starting_structure": "a calculated one from the Materials Project"}, "values": {"filled_shells": {"Ag 4d": {"electrons_per_atom": 9.9, "centre_eV": -1.74, "lower_mark_eV": -3.4, "upper_mark_eV": -0.6}, "As 4s": {"electrons_per_atom": 0.5, "centre_eV": -9.18, "lower_mark_eV": -9.3, "upper_mark_eV": -9.1}, "As 4p": {"electrons_per_atom": 1.2, "centre_eV": -5.72, "lower_mark_eV": -6.1, "upper_mark_eV": -4.0}, "O 2p": {"electrons_per_atom": 5.1, "centre_eV": -3.43, "lower_mark_eV": -6.4, "upper_mark_eV": -1.3}}, "shares_within_0.3_eV_of_the_valence_band_top_percent": {"Ag 4d": 55, "O 2p": 41, "Ca 3d": 1, "the rest": 3}, "shares_within_0.3_eV_of_the_conduction_band_bottom_percent": {"O 2p": 9, "As 4s": 6, "Ag 4d": 3, "the rest": 82}, "shares_of_the_highest_filled_state_percent": {"Ag 4d": 54, "O 2p": 43, "the rest": 2}, "shares_of_the_lowest_empty_state_percent": {"As 4s": 6, "O 2p": 5, "Ag 4d": 3, "the rest": 85}}, "ground_state": {"method": "r²SCAN", "program": "our DFT code", "energy_above_hull_meV_per_atom": 0, "magnetic_order": "none"}, "notes_on_the_results": {"notes": ["The rest of the states lies in shells that aren't named, such as most elements' outer s, or in no orbital, as between the atoms. At the conduction-band bottom it is so large that the named shells are a poor description. Most metals' empty p shells aren't projected on, so their neighbours' counts and shares take in part of that weight."]}, "run_times": {"this_property": ["Our DFT code, r²SCAN single point with density of states, 2 runs (14 atoms, 100 k-points, 968-point k-mesh for the density of states): 16 to 17 s each on 16 vCPUs (AMD EPYC).", "Of these, the runs added for the analysis of the shells (methods run: r²SCAN) used 4.3 vCPU-minutes.", "Of these, the runs added for the analysis of the band edges (methods run: r²SCAN) used 4.5 vCPU-minutes.", "A calculation may also rest on runs that weren't added for it."]}}